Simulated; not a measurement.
{"formula": "BaSr2Ir", "space_group": "Cmcm", "property": "optical response and colour of a metal", "method": {"name": "r²SCAN+rVV10", "program": "dft", "known_error": "In our tests on 21 metals, its reflectance near 633 nm missed the measured one by 4 percentage points in the median, but by 19 to 28 in copper, TiN and AuAl₂, and in an earlier test by 38 in VN."}, "notes": ["The spectrum is that of independent particles, without local fields or spin–orbit coupling. The free electrons' damping isn't calculated, but taken as 0.1 eV. The transitions between bands are smeared by 0.1 eV, and their lifetimes, which would smooth peaks and dips, are left out.", "A reflectance is a flat surface's at normal incidence, and the colour is that of its mirror reflection in daylight. They and ε are means over polarisations. The film is free-standing and has that mean ε, and the sunlight is AM1.5G. The sphere is far smaller than the wavelength, and a value for a range is a mean over photon energy. The dip is the lowest clear local minimum from 390 to 750 nm, and its place is only rough.", "Local fields would change ε most for light polarised perpendicular to its layers.", "The lowest plasmon is taken as the first energy at which ε₁ rises through zero with an ε₂ under 2, or under 5 if that zero is sharp. The strongest peak of energy loss can lie far higher. Over 8 eV ε₁ often grazes zero, so the plasmon can be many eV wide, and another zero could have counted. Its energy hasn't been tested against measurement."], "structure": {"cell": {"a": 4.282, "b": 14.206, "c": 9.952}, "sites": [["Ba", "4c", 0, 0.09, 0.25], ["Sr", "8f", 0, 0.3429, 0.0737], ["Ir", "4c", 0, 0.7398, 0.25]], "relaxed_in": "r²SCAN+rVV10", "starting_structure": "a calculated one from the Alexandria database"}, "values": {"unscreened_plasma_energy_of_free_electrons_eV": 2.48, "least_unscreened_plasma_energy_over_polarisations_eV": 2.19, "polarisation_of_plasmon_and_onset": "along a", "lowest_plasmon_eV": 9.39, "interband_onset_eV": null, "reflectance_percent": {"450 nm": 44, "550 nm": 47, "633 nm": 47, "650 nm": 46}, "permittivity_at_633_nm": {"ε1": 0.55, "ε2": 13}, "dip_in_reflectance": {"wavelength_nm": 480, "reflectance_percent": 42}, "interband_ε2": {"0.5 eV": 26, "0.75 eV": 21, "1 eV": 20, "1.25 eV": 16, "1.5 eV": 15, "2 eV": 13, "3 eV": 8.5, "5 eV": 3.1}, "colour_CIELAB": {"L*": 74, "a*": 0, "b*": 3, "C*": 3}, "sunlight_absorbed_by_an_opaque_piece_percent": 52, "daylight_through_a_10_nm_film_percent": 36, "width_of_hyperbolic_range_eV": 0.0, "absorption_of_a_small_sphere_in_water_um2_per_um3": {"400 to 700 nm": 24, "700 to 1350 nm": 8.0}, "mean_interband_ε2_from_800_to_2500_nm": 19}, "ground_state": {"method": "r²SCAN+rVV10", "program": "dft", "energy_above_hull_meV_per_atom": 42, "magnetic_order": "none"}, "notes_on_the_results": {"notes": ["The free electrons' plasma energy is 2.48 eV (2.8 along a, 2.4 along b and 2.2 along c). The plasmon is given for light polarised along a, where the crystal conducts best. That polarisation's ε₁ first rises through zero at 0.82 eV, but with an ε₂ of 21 that is too damped to count as a plasmon. The lowest zero that is sharp, or has little loss, is the plasmon at 9.39 eV. By axis, the lowest plasmons are: none under 8 eV (a zero at 0.82 eV is too damped) along a, none under 8 eV (a zero at 0.89 eV is too damped) along b and 6.09 eV (a zero at 0.46 eV is too damped) along c.", "For light polarised along a, the ε₂ of the transitions between bands is already over 1 at 0.3 eV, the lowest energy that is looked at, so no onset is given. A clear window, in which it stays under 1 just above the plasmon, is looked for only where the plasmon lies under 5 eV.", "At 633 nm, by axis, ε is 5.6 + 12i along a, −1.4 + 12i along b and −2.6 + 16i along c. Depending on the polarisation, it reflects 40% along a, 47% along b and 53% along c, a contrast of 14 points by the unrounded values.", "The absorption of a small sphere of it in water has no strong, clear peak between 0.5 and 5 eV, but rises to 114 μm² per μm³ by 5 eV. The sphere's plasmon needs ε₁ near −3.5 and a small ε₂.", "From 1.70 eV to 2.27 eV, ε₁ is negative for one polarisation and positive for another, and that is the widest of several such stretches. But to count as hyperbolic it has to be larger in size than ε₂ in both, and no such range is 0.05 eV wide. Within that stretch it comes nearest at 2.10 eV, where ε is 4.1 + 15i along a, −1.0 + 11i along b and −3.5 + 13i along c."]}, "run_times": {"this_property": ["r²SCAN+rVV10 single point with independent-particle optics (8 atoms, 240 k-points, 120-point k-mesh for the optics, 168 bands, k·p interpolation between the k-points): 2.6 min on 4 vCPUs (AMD EPYC)."]}}